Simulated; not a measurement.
{"formula": "Y8Ru", "space_group": "P-62m", "property": "magnetic ground state among collinear orders", "method": {"name": "r²SCAN", "program": "dft", "known_error": "On metals with no moment on V to Ni or in an f shell in our tests, it told rightly whether a magnet has a net moment or is an antiferromagnet in 4 of 7, gave moments to 7 of 18 that have no magnetic order, and made weak magnets' moments several times too large. Its competing phases and elements may have used any of our builds. Put on one zero, their energies agreed within 0.13 meV per atom in nine of ten, but about one magnetic run in fifty ended in another state."}, "notes": ["The moments are spins alone, and a site's is that within a sphere whose radius is about 0.4 of its atom's shortest bond.", "A label such as Y1 counts that element's sites, in the structure's order."], "caution": "Some of these results are doubtful; see the notes after them.", "structure": {"cell": {"a": 9.157, "c": 3.735}, "sites": [["Y", "2c", "1/3", "2/3", 0], ["Y", "3f", 0.2363, 0, 0], ["Y", "3g", 0.6168, 0, 0.5], ["Ru", "1b", 0, 0, 0.5]], "relaxed_in": "r²SCAN", "starting_structure": "a calculated one from the Open Quantum Materials Database"}, "values": {"magnetic_order": "antiferromagnetic", "kind_of_order_is_decided_in_this_method": true, "net_moment_μB_per_formula_unit": 0.0, "site_moments_μB": {"Y1": [0.16, -0.16], "Ru": [0.24, -0.24]}, "list_of_orders": [{"order": "the ground state's order (spins opposed in 2/3 of the Y1–Y1 pairs at 5.26 Å)", "energy_meV_per_magnetic_atom": -7.3}, {"order": "parallel spins (0.1 μB on Y)", "energy_meV_per_magnetic_atom": 0}, {"order": "no moments", "energy_meV_per_magnetic_atom": 9.5}]}, "ground_state": {"method": "r²SCAN", "program": "dft", "energy_above_hull_meV_per_atom": 72}, "notes_on_the_results": {"notes": ["By their coarse meshes of k-points, the list's energies can be several meV off.", "Spins are parallel out to 3.74 Å, and opposed in 2/3 of the Y1–Y1 pairs at 5.29 Å and in 2/3 of the Ru–Y1 pairs at 5.61 Å. The spins form alternating (110) layers, 4.6 Å apart. DFT often gives a metal weak moments that the real one lacks, so this one's may not be real.", "This is the lowest state found from six collinear starts. The list's distances and energies, per magnetic atom, are from rougher runs with fewer k-points, on the structure relaxed from parallel spins. With the two compared states relaxed and with the full k-points, this state lies 10.2 meV per magnetic atom below parallel spins. The atoms that count as magnetic here are 1/4 of the Y and all of the Ru.", "In its magnetic order, a distortion strains the crystal by up to 0.4% and shifts atoms by up to 0.07 Å, which is averaged out in the structure that is given."]}}